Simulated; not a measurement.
{"formula": "Hf3TaFe8", "space_group": "R3m", "property": "magnetic moments under pressure", "method": {"name": "r²SCAN, from cells of slightly less and more volume with the shape and atoms relaxed, at 0 K", "program": "dft", "known_error": "In our tests of r²SCAN on three strongly magnetic metals, the net moment's fall with pressure was within 12% of the measured one in two of them, but three times too small in YFe₂, and in 29 crystals whose d ln m/d ln V was 1 or more, another meta-GGA found no magnetic order in half, and typically differed by a factor of two in the rest."}, "notes": ["The values leave out spin–orbit coupling.", "The remaining notes are on the crystal's structure and ground state.", "r²SCAN puts the magnetic metals Cr, Fe and Co too low in energy beside many of their compounds, so one that has been made can seem unstable, most of all where that element is among its competing phases.", "The magnetic orders were compared without spin–orbit coupling, which is strong on Ta, and can change which is lowest.", "r²SCAN can give a metal moments that are too large, or that the real one lacks, and can choose the wrong order."], "caution": "The crystal's structure or ground state is in some doubt; see the notes after the results.", "structure": {"cell": {"a": 4.939, "c": 24.2}, "sites": [["Hf", "3a", 0, 0, 0], ["Hf", "3a", 0, 0, 0.1256], ["Hf", "3a", 0, 0, 0.5016], ["Ta", "3a", 0, 0, 0.6259], ["Fe", "3a", 0, 0, 0.3131], ["Fe", "3a", 0, 0, 0.8133], ["Fe", "9b", 0.1669, 0.8331, 0.3958], ["Fe", "9b", 0.1666, 0.8334, 0.8973]], "relaxed_in": "r²SCAN", "starting_structure": "a calculated one from the Alexandria database"}, "values": {"log_moment_slope_with_log_volume": 1.2, "hydrostatic_bulk_modulus_GPa": 164}, "measured": ["Measured on Hf3TaFe8 (alloy, P63/mmc): bulk modulus 247 GPa (synchrotron X-ray diffraction to 10 GPa)."], "ground_state": {"method": "r²SCAN", "program": "dft", "energy_above_hull_meV_per_atom": 5, "magnetic_order": "ferrimagnetic"}, "notes_on_the_results": {"notes": ["With 2% less and more volume (steps of 0.02 in ln V), and the shape and atoms relaxed, in the same magnetic order, the pressure changes by +3.44 and −3.13 GPa, which is a bulk modulus of 164 GPa. Each 1% of volume changes a by 0.34% and c by 0.33%.", "The integral of the spin density's size, which is 2.02 μB per atom, changes by −2.43% when squeezed and by +2.38% when stretched, so d ln m/d ln V is 1.20. The net moment changes by −0.184 and +0.197 μB per formula unit.", "The remaining notes are on the crystal's structure and ground state.", "Learned potentials relaxed some other structures of this formula and put them higher, and DFT didn't calculate them, so one may still be lower."]}, "run_times": {"this_property": ["r²SCAN relaxation in a fixed cell, 5 runs (12 atoms, 500 k-points, spin-polarised): from 36 s (1 step) to 91 s (2 steps) on 16 vCPUs (Intel Xeon), summing to 5.8 min."]}}